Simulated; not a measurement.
{"formula": "Ca2Al2Se5", "space_group": "P-3m1", "property": "refractive index and optical absorption", "method": {"name": "r²SCAN+rVV10 by independent particles, moved to HSE06's gap, without excitons, local fields, phonons or spin–orbit coupling", "program": "dft", "known_error": "In our tests on 54 crystals with direct gaps over 1.2 eV, it missed the refractive index measured below the gap by 3% on average, while Abbe numbers were about a quarter too high, and absorption near the edge was often only half the measured."}, "notes": ["Local fields would lower the index and the absorption most for light polarised perpendicular to its layers. In our tests on four layered semiconductors, that index less the one within the layers was 0.2 to 0.6 too high, so a large birefringence may be half the real one, and a small one many times too small or of the wrong sign.", "The onsets share the error of HSE06's gap. In our tests on 150 semiconductors to which it gave 1 to 4 eV, HSE06 missed the measured gap by 0.3 eV on average, and was up to about 1 eV too narrow in ionic ones.", "The remaining notes are on the crystal's structure and ground state.", "The gap in r²SCAN+rVV10 is typically 20 to 30% too narrow, by our tests."], "caution": "Some of these results are doubtful; see the notes after them.", "values": {"refractive_index_at_long_wavelengths": 2.31, "electronic_permittivity": 5.34, "refractive_index_at_589_nm": 2.43, "refractive_index_at_589_nm_by_polarisation": {"across c": 2.41, "along c": 2.48}, "birefringence_at_long_wavelengths": 0.046, "birefringence_at_589_nm": 0.069, "abbe_number": null, "onset_of_direct_absorption_at_1_per_μm_eV": 2.86, "onset_above_band_gap_eV": 1.17, "onset_of_direct_absorption_at_10_per_μm_eV": 3.93, "direct_absorption_at_589_nm_per_μm": 0.19, "efficiency_of_an_ideal_solar_cell_0.5_μm_thick_by_direct_absorption_percent": 8.1}, "structure": {"cell": {"a": 4.006, "c": 16.669}, "sites": [["Ca", "2d", "1/3", "2/3", 0.1056], ["Al", "2d", "1/3", "2/3", 0.6582], ["Se", "1a", 0, 0, 0], ["Se", "2d", "1/3", "2/3", 0.4013], ["Se", "2d", "1/3", "2/3", 0.7949]], "relaxed_in": "r²SCAN+rVV10", "starting_structure": "a guess, made by putting other elements into another crystal's structure, and relaxing or resizing it with learned potentials"}, "ground_state": {"method": "r²SCAN+rVV10", "program": "dft", "energy_above_hull_meV_per_atom": 85, "magnetic_order": "none"}, "notes_on_the_results": {"notes": ["Every transition is moved up by 0.36 eV, which makes the least direct gap 1.69 eV, as in HSE06. That is also its band gap.", "The transition across r²SCAN+rVV10's least direct gap, at Γ, is weak: its Kane energy 2|p|²/m is 0.33 eV, as a mean over polarisations (0.49 across c and 0.00 along c). That is summed over the 2 transitions within about 0.03 eV of the lowest. The first transition at that point whose mean Kane energy is 1 eV or more lies 1.01 eV higher.", "Direct absorption that is under 1 per μm, but can still matter in a thick piece, begins at the least direct gap of 1.69 eV.", "Some polarisation reaches 1 per μm at 2.72 eV, and at 3.28 eV all of them do, a spread of 0.56 eV. By axis, it is first reached at 3.28 eV across c and 2.72 eV along c.", "Up to 9 eV, the mean ε₂, smoothed by 0.1 eV, has a peak of 14 at 5.7 eV.", "Light of 589 nm lies above the direct gap, so the index there is the real part of a complex one, which we haven't tested and which can change fast with the wavelength. The mean index rises by 0.0980 from 656 to 486 nm, for an Abbe number of 14.6, which doesn't count, since the crystal absorbs at or near those wavelengths.", "Sunlight (AM1.5G) offers 22.7 mA/cm² above the band gap of 1.69 eV, of which a film 500 nm thick on a mirror, with no reflection at its front, absorbs 6.4. With only the radiative loss of a perfect absorber with that gap, a film's efficiency would be 8.1%.", "Spin–orbit coupling, which is left out, narrows the least direct gap by 0.14 eV, and may move the onsets by as much."]}, "run_times": {"this_property": ["HSE06 single point (9 atoms, 98 k-points): 21 s on 16 vCPUs (AMD EPYC).", "r²SCAN+rVV10 single point with independent-particle optics (9 atoms, 98 k-points, 106 bands, k·p interpolation between the k-points): 37 s on 4 vCPUs (AMD EPYC).", "r²SCAN+rVV10 single point with independent-particle optics (9 atoms, 98 k-points, 1 k-point for the optics, 25 empty bands): 17 s on 4 vCPUs (AMD EPYC).", "Together these used 9.2 vCPU-minutes."]}}